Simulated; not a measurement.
{"formula": "MgTi2O5", "space_group": "Cmcm", "property": "relaxed structure and ground state", "method": {"name": "vdW-DF-cx", "program": "VASP 6.6.1", "in_general": "The crystal is relaxed with density functional theory in VASP, a plane-wave PAW code, using vdW-DF-cx, a nonlocal van der Waals functional, with spin. DFT starts from a learned potential's guess (PET-MAD or PET-OMat) where that lies near the starting structure, and from the starting structure too where the guess goes far. A few collinear magnetic orders are tried wherever a moment survives, and the relaxation keeps the starting symmetry unless such an order lowers it. All this is at 0 K, for perfectly ordered crystals, without zero-point energy, spin–orbit coupling or a Hubbard U. VASP gives the energies, forces and stresses, and our own optimiser moves the atoms and the cell, with the stress corrected for the finite cutoff.", "caveats": ["Real samples have Mg and Ti partly exchanged. This is the fully ordered structure."]}, "structure": {"cell": {"a": 3.732, "b": 9.732, "c": 10.023}, "sites": [["Mg", "4c", 0, 0.197, 0.25], ["Ti", "8f", 0, 0.1327, 0.5666], ["O", "4c", 0, 0.7843, 0.25], ["O", "8f", 0, 0.0465, 0.1132], ["O", "8f", 0, 0.3144, 0.0613]], "relaxed_in": "vdW-DF-cx", "starting_structure": "a calculated one from the Materials Project", "before_relaxation": {"space_group": "Cmcm", "cell": {"a": 3.741, "b": 9.735, "c": 10.001}, "sites": [["Mg", "4c", 0, 0.1964, 0.25], ["Ti", "8f", 0, 0.1333, 0.5667], ["O", "4c", 0, 0.7832, 0.25], ["O", "8f", 0, 0.0469, 0.1132], ["O", "8f", 0, 0.3134, 0.0621]]}}, "values": {"volume_Å3_per_atom": 11.38, "density_g_per_cm3": 3.65, "formation_energy_eV_per_atom": -3.123, "band_gap_eV": 2.83, "least_direct_gap_eV": 2.86, "magnetic_order": "none"}, "notes_on_the_results": {"notes": ["Relaxed MgTi₂O₅: space group Cmcm, 16 atoms in the primitive cell, 11.38 Å³ per atom, 3.65 g/cm³", "Neighbours: Mg has 6 O (2 at 2.01, 2 at 2.05 and 2 at 2.21 Å). Ti has 6 O at 1.81 to 2.18 Å [TiO₆ octahedron, uneven bonds, angles 77 to 105°]. O1 has 2 Ti at 2.01 Å and 2 Mg at 2.05 Å. O2 has 2 Ti at 1.81 and 1.99 Å and 1 Mg at 2.01 Å. O3 has 3 Ti (2 at 1.94 and 1 at 2.18 Å, the nearest two 149° apart) and 1 Mg at 2.21 Å. The shortest Ti–Ti distance is 2.91 Å, Mg–Ti 3.10 Å and Mg–Mg 3.73 Å.", "Formation energy: −3.123 eV per atom, from hcp Mg (space group P6_3/mmc), ω-Ti (space group P6/mmm; vdW-DF-cx puts this form 14 meV per atom lower than hcp Ti) and O₂ molecules.", "Magnetism: no moments survive from a start with parallel spins.", "Band gap (vdW-DF-cx): 2.83 eV, indirect, from Γ to the zone-boundary point k = (0, 1, 0). The least direct gap is 2.86 eV, at Γ. Here k is in the reciprocal axes of the conventional cell."]}, "run_times": {"this_calculation": ["VASP, vdW-DF-cx single point, 2 runs (16 atoms): 62 s (24 k-points, spin-polarised, light settings) and 82 s (108 k-points) on 32 vCPUs (Intel Xeon).", "The learned potential PET-OMat, finite-difference Hessian to precondition DFT's relaxation (16 atoms): 12 s on 4 vCPUs (Intel Xeon).", "VASP, vdW-DF-cx relaxation (16 atoms, 24 k-points, 3 steps): 1.7 min on 32 vCPUs (AMD EPYC).", "VASP, vdW-DF-cx single point with band energies (16 atoms, 48 k-points, bands at 93 k-points): 2.6 min on 32 vCPUs (Intel Xeon).", "Together these used 3.6 vCPU-hours."]}}